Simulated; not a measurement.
{"formula": "SrV0.75Ge0.25O3", "space_group": "Pm-3m", "property": "random alloy", "of": {"alloy": "SrV1-xGexO3", "x": 0.25}, "method": {"name": "r²SCAN+U (U = 1 eV on V) on a special quasirandom cell of 80 atoms, at 0 K and without the entropy of mixing", "program": "The DFT code, and icet 4.0 for the arrangement", "known_error": "We have no test on such alloys, and in our tests on seven alloys with a gap and no moments, whose interaction parameters were between 0 and 0.25 eV, those lay 0.03 eV from measured or fitted values on average, usually above."}, "notes": ["In our tests two codes' mixing energies differed by up to 1.3 meV per atom, which here would be 0.03 eV in the interaction parameter.", "r²SCAN+U can choose the wrong magnetic order for an end member, or give one to a crystal that really has none.", "The cell holds only 4 Ge atoms, so it is a rough stand-in for a random alloy.", "The distances are means over each shared site's 6 nearest atoms.", "Our list of phases has no other structure of this formula, so none was compared."], "caution": "Some of these results are doubtful; see the notes after them.", "structure": {"cell": {"a": 3.845}, "sites": [["Sr", "1a", 0, 0, 0], [{"V": 0.75, "Ge": 0.25}, "1b", 0.5, 0.5, 0.5], ["O", "3c", 0, 0.5, 0.5]], "relaxed_in": "r²SCAN+U", "starting_structure": "one between the relaxed SrVO3 and SrGeO3, both begun in the structure of SrVO3, which is a measured one from the Crystallography Open Database"}, "values": {"mixing_energy_meV_per_atom": -14.7, "interaction_parameter_eV_per_shared_site": -0.391, "formation_energy_eV_per_atom": -2.851, "net_spin_moment_μB_per_atom": 0.15, "mean_sizes_of_spin_moments_in_atomic_spheres_μB": {"V": 0.8}, "density_g_per_cm3": 5.61, "volume_Å3_per_atom": 11.37, "volume_above_vegards_law_percent": 0.9, "mean_nearest_neighbour_distances_Å": {"V–O": 1.93, "Ge–O": 1.9}}, "ground_state": {"method": "r²SCAN+U", "program": "dft", "energy_above_hull_meV_per_atom": 29}, "notes_on_the_results": {"notes": ["The cell has no gap in r²SCAN+U, so HSE06 wasn't run.", "By a learned potential, SrVO3 would distort in this structure and gain 10 meV per atom. Its energy and volume leave that out, while the alloy's cell was free to distort, so the mixing energy may be too low, and the departure from Vegard's law may be the distortion's.", "Among measured and predicted phases the hull is of Sr3V2O8 (R-3m), SrGeO3 (P-1), V2O3 (C2/c) and Ge, and lies 44 meV per atom below the end members in this structure, from which the mixing energy is taken.", "The cell's spins were started in the ferromagnetic order that was found for SrVO3, with its ions' orbitals filled as in the end members. No other start was tried, so a lower state may exist, and a real alloy's spins may be disordered. The mixing energy is taken from each end member's own lowest state, which for SrGeO3 has no moments.", "The cell comes out as a metal with its U, which suits insulators: a U favours moments, and an order of charges or orbitals that would open a gap can be missed.", "A U can give moments to a compound with one d electron that really has none, as it does the metal SrVO₃, and VO₂, whose ions really pair. An end member here has similarly small moments, so the alloy's values may share that doubt.", "The structure is the supercell's average, in SrVO3's symmetry, and the atoms lie up to 0.08 Å from its sites. A learned potential took the relaxation's first steps, and DFT finished it.", "The formation energy is relative to fcc Sr (ferromagnetic in r²SCAN, unlike the real metal; the moments lower it by about 8 meV per atom), V's fitted energy, diamond Ge and O₂'s fitted energy."]}, "run_times": {"this_property": ["r²SCAN+U single point, 15 runs: from 3 s (5 atoms, 500 k-points, light settings) to 40 s (10 atoms, 810 k-points, spin-polarised) on 4 vCPUs, summing to 1.9 min.", "r²SCAN+U single point, 2 runs (20 atoms, spin-polarised): 10 s (256 k-points, light settings) and 18 s (512 k-points) on 16 vCPUs (AMD EPYC).", "r²SCAN+U single point (80 atoms, 5×5×5 k-mesh, spin-polarised): 8.8 min on 32 vCPUs (AMD EPYC).", "r²SCAN+U search for the lowest filling of the orbitals, 2 runs (5 atoms, 54 k-points, spin-polarised, light settings): 1 to 19 s each on 4 vCPUs (Intel Xeon 6975P-C).", "r²SCAN+U relaxation, 2 runs (spin-polarised, 5 steps): 9 s (5 atoms, 686 k-points) and 21 s (10 atoms, 384 k-points) on 4 vCPUs (Intel Xeon 6975P-C).", "r²SCAN+U relaxation, 2 runs (spin-polarised): 33 s (20 atoms, 512 k-points, 6 steps) and 7.8 min (80 atoms, 48 k-points, 5 steps) on 16 vCPUs (AMD EPYC).", "r²SCAN+U single point, 3 runs (spin-polarised, light settings): from 4 s (5 atoms, 500 k-points) to 16 s (10 atoms, 250 k-points) on 4 vCPUs (Intel Xeon 6975P-C), summing to 28 s.", "r²SCAN+U relaxation (20 atoms, 196 k-points, spin-polarised, 6 steps): 50 s on 16 vCPUs (AMD EPYC).", "r²SCAN+U single point with band energies, 2 runs (5 atoms, 2,048 k-points, spin-polarised): 7 s (bands at 4 k-points) and 15 s (bands at 140 k-points) on 4 vCPUs (Intel Xeon).", "r²SCAN+U single point with band energies, 4 runs (80 atoms, 5×5×5 k-mesh, spin-polarised): from 8.8 min (bands at 30 k-points) to 14 min (bands at 119 k-points) on 32 vCPUs (AMD EPYC), summing to 43 min.", "The learned potential PET-MAD, first guess at the structure, which DFT may not use (5 atoms): 9 s on 4 vCPUs (AMD EPYC).", "r²SCAN single point, 3 runs (5 atoms): from 6 s (256 k-points, spin-polarised) to 6 s (686 k-points) on 4 vCPUs (AMD EPYC), summing to 18 s.", "r²SCAN relaxation, 3 runs (5 atoms): from 5 s (256 k-points, 2 steps) to 8 s (500 k-points, 6 steps) on 4 vCPUs (AMD EPYC), summing to 20 s.", "r²SCAN single point with band energies, 2 runs (5 atoms, 686 k-points): 5 s (bands at 4 k-points) and 7 s (bands at 85 k-points) on 4 vCPUs (AMD EPYC).", "The learned potential PET-OMat, relaxations of the shaken end members, with the choice of their supercell (80 atoms): 93 s on 4 vCPUs (AMD EPYC).", "icet and the learned potential PET-OMat, search for a special quasirandom structure, and its relaxation to start DFT from (80 atoms): 60 s on 4 vCPUs (AMD EPYC).", "r²SCAN+U relaxation, unconverged (80 atoms, 48 k-points, spin-polarised, 6 steps): 16 min on 16 vCPUs (AMD EPYC).", "Together these used 35 vCPU-hours.", "Its runs, timed or not, include those on its pure end members."]}}